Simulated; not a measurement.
{"formula": "Sn3AsS6", "space_group": "P2_1/m", "property": "Bader charges", "method": {"name": "r²SCAN+rVV10, with Bader's analysis of the density", "program": "our DFT code", "known_error": "In our tests on over 100 crystals, our DFT code's and VASP's mean charges of an element differed by 0.01 e in the median, and by about 0.3 e at most, in perchlorates, where our DFT code's match a calculation with all the electrons."}, "notes": ["Sites are numbered by element in the order of the structure's list, and are given only where an element's atoms differ by 0.05 e or more.", "A Bader charge is not an oxidation state: in a salt it's usually smaller, and in an alloy it also counts how the atoms share the space.", "Our own script averages the atoms' charges, and gives any maximum of the density on a bond between two like atoms of a non-metal or metalloid to those atoms.", "Electrons between the atoms, as in an electride, count as an atom's unless the density has a maximum there.", "The values leave out spin–orbit coupling."], "structure": {"cell": {"a": 11.214, "b": 3.652, "c": 12.28, "beta": 104.35}, "sites": [["Sn", "2e", 0.0497, 0.25, 0.357], ["Sn", "2e", 0.4304, 0.25, 0.8708], ["Sn", "2e", 0.6492, 0.25, 0.5506], ["As", "2e", 0.8406, 0.25, 0.0526], ["S", "2e", 0.027, 0.25, 0.8795], ["S", "2e", 0.2719, 0.25, 0.3066], ["S", "2e", 0.3949, 0.25, 0.0695], ["S", "2e", 0.4382, 0.25, 0.5999], ["S", "2e", 0.7477, 0.25, 0.2002], ["S", "2e", 0.8529, 0.25, 0.4942]], "relaxed_in": "r²SCAN+rVV10", "starting_structure": "a calculated one from the Alexandria database"}, "values": {"mean_charges_e": {"Sn": 1.36, "As": 0.85, "S": -0.82}, "charges_of_unlike_sites_e": {"Sn1": 1.06, "Sn2": 1.32, "Sn3": 1.69, "S1": -0.63, "S2": -0.88, "S3": -0.87, "S4": -0.89, "S5": -0.72, "S6": -0.95}, "mean_basin_volumes_Å3": {"Sn": 19.0, "As": 20.5, "S": 27.7}}, "ground_state": {"method": "r²SCAN+rVV10", "program": "our DFT code", "energy_above_hull_meV_per_atom": 130, "magnetic_order": "none"}, "run_times": {"this_property": ["Our DFT code, r²SCAN+rVV10 single point with Bader charges (20 atoms, 192 k-points): 35 s on 16 vCPUs (AMD EPYC)."]}}